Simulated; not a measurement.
{"formula": "EuGa2Se4", "space_group": "Cccm", "property": "magnetic ordering temperature, exchange couplings and magnons", "method": {"name": "r²SCAN+U (U = 5.4 eV on Eu) linear response, with a classical Monte Carlo", "program": "The DFT code and UppASD 6.0.2", "known_error": "It gave 0.5 to 2.9 times the measured one, and came within a quarter for none."}, "notes": ["These values belong to the calculated collinear order, which may well not be the real one, and another order would have others.", "The spins are turned slightly, with all the electrons free to relax, and the energy is mapped on E = −Σ J e·e over pairs of unit vectors, so a positive J favours parallel spins.", "The magnons are from linear spin-wave theory without anisotropy.", "The Curie–Weiss temperature is much rougher than an ordering temperature, and can have the wrong sign where couplings compete.", "A coupling's neighbours are the number of such pairs that an atom of its first site has, on average.", "With the same couplings, quantum spins S would have mean-field and Curie–Weiss temperatures (S + 1)/S times as large as these classical ones.", "The model leaves out the spins' dipolar energy, which matters where they order at a few kelvin.", "With a U the couplings and magnons may still be too strong. Classical spins order too low, which can hide that in the temperature.", "The remaining notes are on the crystal's structure and ground state.", "A real form can lie above another if it is made at high pressure or temperature. DFT can also misrank two forms, as r²SCAN puts rutile above anatase, and hcp Co above bcc.", "r²SCAN can make the volume of a compound of divalent Eu 5% too small.", "r²SCAN puts europium's filled 4f states too high, so the real gap may be much wider than r²SCAN's.", "r²SCAN+rVV10 can choose the wrong magnetic order, or give one to a crystal that really has none."], "caution": "The crystal's structure or ground state is in some doubt; see the notes after the results.", "structure": {"cell": {"a": 6.267, "b": 10.717, "c": 10.775}, "sites": [["Eu", "4a", 0, 0, 0.25], ["Ga", "8l", 0.0014, 0.2615, 0], ["Se", "8k", 0.25, 0.25, 0.1717], ["Se", "8l", 0.2337, 0.9213, 0]], "relaxed_in": "r²SCAN+rVV10", "starting_structure": "a calculated one from the Materials Project"}, "values": {"neel_temperature_K": 2.7, "mean_field_temperature_K": 4.0, "curie_weiss_temperature_K": -4.7, "model_keeps_the_order": true, "magnon_bandwidth_meV": 0.3, "fastest_magnon_speed_km_per_s": 0.22, "slowest_magnon_speed_km_per_s": 0.11, "mean_spins_with_what_they_induce_μB": {"Eu": 7.0}, "chief_couplings": [{"pair": "Eu–Eu", "distance_Å": 5.39, "neighbours": 2, "spins": "opposed", "J_meV": -0.15}, {"pair": "Eu–Eu", "distance_Å": 6.21, "neighbours": 4, "spins": "opposed", "J_meV": -0.21}, {"pair": "Eu–Eu", "distance_Å": 8.22, "neighbours": 8, "spins": "parallel", "J_meV": -0.01}]}, "ground_state": {"method": "r²SCAN+rVV10", "program": "dft", "energy_above_hull_meV_per_atom": 7, "magnetic_order": "antiferromagnetic", "kind_of_order_is_decided_in_this_method": false}, "notes_on_the_results": {"notes": ["Europium's couplings are weak, so they can be sensitive to the PAW data, to the U, and to the orbitals on which that acts, which here are orthogonalised pseudo-atomic ones.", "In this calculation it is an insulator.", "All of one atom's couplings add up to: Eu +1.04 meV. In such a sum each counts as positive where it favours this order. The model fades them out between 7 and 14 Å, and each sum is of the faded ones, though the chief couplings are given whole. In the model, parallel spins lie 1.1 meV per spin above this order, with the structure held.", "In the model this order is stable against every small turn, so no spiral, canting or other order lies lower.", "The response is on a k-mesh of 45 points, with a smearing of 0.05 eV.", "The remaining notes are on the crystal's structure and ground state.", "The crystal lies 7 meV per atom above another structure of this formula, a measured one (COD 1537039) in space group Fddd.", "The magnetic order is undecided, since the lowest states are too close to rank with confidence."]}, "run_times": {"this_property": ["r²SCAN+U single point (28 atoms, 24 k-points, spin-polarised, light settings): 19 s on 16 vCPUs (AMD EPYC).", "r²SCAN+U single point with exchange couplings (28 atoms, 45 k-points, spin-polarised): 5.0 min on 16 vCPUs (Intel Xeon).", "UppASD, classical Heisenberg Monte Carlo temperature scan with the model's ground state and spin waves (4 spins and 140 couplings per cell, supercells of some thousands of spins): 78 s on 2 vCPUs (AMD EPYC).", "Together these used 88 vCPU-minutes."]}}